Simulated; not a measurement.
{"formula": "YSc5N6", "space_group": "C2/m", "property": "point defect", "of": {"defect": "Zr on Y's site"}, "method": {"name": "r²SCAN supercell at one k-point, searched from several starting structures in PBEsol, corrected for its size, and set against HSE06's band edges", "program": "VASP 6.6.1, with our DFT code for the band edges and the permittivity, and pydefect 0.10.1 for the correction"}, "notes": ["Charges from +1 to −1 were calculated, in a supercell of 72 atoms whose images lie 9.7 Å apart. There, at one mean-value k-point, away from Γ, VASP relaxed nine defect structures with PBEsol, and then, with r²SCAN, the best at each charge that the defect held. A relaxation stops, often at its first step in the second functional, once it is predicted to gain under 4 meV more in the first or 8 meV in the second, and that gain is counted. One that runs out of steps may have up to 50 meV left. The size correction (after Kumagai and Oba) uses a static permittivity of 61 to 68 by axis.", "N₂ is taken as no richer than at 1000 K and 1 bar, and all else is at 0 K.", "Only the nearest neighbours are listed, so longer bonds may be left out."], "caution": "Some of these results are doubtful; see the notes after them.", "structure": {"cell": {"a": 5.6, "b": 9.701, "c": 5.595, "beta": 109.46}, "sites": [["Y", "2a", 0, 0, 0], ["Sc", "2d", 0, 0.5, 0.5], ["Sc", "4g", 0, 0.3337, 0], ["Sc", "4h", 0, 0.1689, 0.5], ["N", "4i", 0.2582, 0, 0.7446], ["N", "8j", 0.2434, 0.3284, 0.7453]], "relaxed_in": "r²SCAN", "starting_structure": "a calculated one from the Alexandria database"}, "values": {"host_band_gap_eV": 0.95, "stable_charges": [1, 0], "further_charges_may_be_stable": true, "transition_levels": [{"charges": "+1/0", "above_valence_band_eV": 0.95, "below_conduction_band_eV": 0.0, "kind": "shallow donor"}], "formation_energy_with_fermi_level_at_valence_band_top_eV": {"+1": -1.65, "0": -0.69}, "formation_energy_with_fermi_level_in_mid_gap_eV": -1.17, "growth_for_these_energies": {"favours_the_defect": "most", "chemical_potentials_from_elements_at_0_K_eV": {"Zr": -0.43, "Y": 0.0}, "in_equilibrium_with": ["the phases into which the crystal would decompose, in its place", "solid ScN from the Materials Project", "solid YN from the Materials Project", "solid Sc₅ZrN₆ from Alexandria"]}}, "ground_state": {"method": "r²SCAN", "program": "our DFT code", "energy_above_hull_meV_per_atom": 39, "magnetic_order": "none"}, "notes_on_the_results": {"notes": ["Its formation energy is below zero at every Fermi level, so either the crystal takes up this defect in bulk, or a competing phase that would limit it isn't listed.", "Aligned by the mean electrostatic potential, HSE06's valence-band top lies 0.40 eV below r²SCAN's, and its conduction-band bottom 0.18 eV above r²SCAN's, whose gap is 0.37 eV with the supercell's settings. Unless it is said below, a deep level stays put while those edges move, so its depth changes by that edge's shift.", "The level (+1/0) is shallow: no deeper state of its electron was found by a search that began in PBEsol, and a hydrogen-like model with a calculated band mass of 0.25 free-electron masses binds it by under 0.01 eV.", "At a charge of +1, it has 6 N at 2.25 Å, where Y had 6 N at 2.35 Å.", "These energies put the crystal 39 meV per atom above its competing phases of other formulas, so it is taken as level with them, which narrows the chemical potentials' range or fixes them.", "Where Zr has a partly filled d or f shell, its levels are less sure, since r²SCAN misplaces such a shell. At a charge of −1 the extra electrons spread widely from each of the search's usual starting structures that settled in PBEsol, whose conduction band lies too low. So three distorted starting structures were relaxed again at a k-point where that band lies 0.75 eV higher. None gave a settled structure with those electrons localised in the gap. A DX centre isn't ruled out.", "The remaining notes are on the crystal's structure and ground state.", "In r²SCAN, a gap as narrow as this crystal's is often half the real one, or less."], "on_the_method": {"known_error": "Twenty donors' levels were 0.15 eV from measured ones on average, but the seven deeper than 0.1 eV were 0.4 off and the worst 1.4; formation energies were 0.5 eV off for Schottky and Frenkel pairs, nearly all in halides, and a like calculation of neutral oxygen vacancies was 0.8 eV off."}}, "run_times": {"this_property": ["Our DFT code, r²SCAN single point (12 atoms, 4×4×4 k-mesh): 7 s on 4 vCPUs (Intel Xeon 6975P-C).", "Our DFT code, HSE06 single point with band energies (12 atoms, 5×5×5 k-mesh, bands at 2 k-points): 1.9 min on 16 vCPUs (Intel Xeon).", "Our DFT code, r²SCAN single point with band energies (12 atoms, 135 k-points, bands at 4 k-points): 12 s on 4 vCPUs (Intel Xeon 6975P-C).", "Our DFT code, r²SCAN DFPT Γ-point phonons, permittivity and Born charges with their ground state (12 atoms, 180 k-points, 8×8×8 k-mesh for the density and further k-points of its own for the field's response): 1.9 min on 16 vCPUs (AMD EPYC).", "pydefect, finite-size charge corrections, 8 runs: 2 to 4 s each on 4 vCPUs (AMD EPYC), summing to 18 s.", "Its runs, timed or not, include those on the perfect crystal, and any on an element, but not those behind its hull of competing phases."]}}